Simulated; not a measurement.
{"formula": "RbCo2As2", "space_group": "I4/mmm", "property": "electric field gradients and quadrupole couplings", "method": {"name": "r²SCAN", "program": "dft", "known_error": "In our tests on 74 crystals, 83 quadrupole couplings of various elements lay typically 10% from the measured ones, and within 25% four times in five, though small ones can be far off."}, "notes": ["The gradients are for atoms at rest. Vzz is the tensor's principal value of largest size. A coupling is the size of eQVzz/h, for the isotope's tabulated quadrupole moment Q (Stone, IAEA, INDC(NDS)-0833, 2021)."], "caution": "Some of these results are doubtful; see the notes after them.", "structure": {"cell": {"a": 3.757, "c": 14.318}, "sites": [["Rb", "2a", 0, 0, 0], ["Co", "4d", 0, 0.5, 0.25], ["As", "4e", 0, 0, 0.3412]], "relaxed_in": "r²SCAN", "starting_structure": "a calculated one from the Materials Project"}, "values": {"sites": {"Rb": {"Vzz_1e21_V_per_m2": -4.84, "asymmetry": 0.0, "isotope": "87Rb", "quadrupole_coupling_size_MHz": 15.6, "highest_NQR_line_MHz": 7.8}, "Co": {"Vzz_1e21_V_per_m2": -1.31, "asymmetry": 0.0, "isotope": "59Co", "quadrupole_coupling_size_MHz": 13.3, "highest_NQR_line_MHz": 2.85}, "As": {"Vzz_1e21_V_per_m2": -4.31, "asymmetry": 0.0, "Vzz_axis": "along c", "isotope": "75As", "quadrupole_coupling_size_MHz": 32.4, "highest_NQR_line_MHz": 16.2}}}, "ground_state": {"method": "r²SCAN", "program": "dft", "energy_above_hull_meV_per_atom": 0, "magnetic_order": "none"}, "notes_on_the_results": {"notes": ["By Löwdin's projections, As's p orbital along the axis of Vzz holds 1.37 electrons, and the two across it 1.26 each on average. These counts move charge from anions to cations, so they compare only between sites with like neighbours, and to about 0.03 electron. In our tests an imbalance of under 0.2 electron followed the gradient poorly.", "At Rb and Co, a coarser mesh of k-points may change the gradient by up to a quarter, or by 0.04 × 10²¹ V/m² where it is small."]}, "run_times": {"this_property": ["r²SCAN single point with electric field gradients, 2 runs (5 atoms): 13 s (1,728 k-points) and 17 s (3,888 k-points) on 4 vCPUs (AMD EPYC).", "r²SCAN single point (5 atoms, 1,125 k-points): 7 s on 4 vCPUs (AMD EPYC).", "Together these used 2.5 vCPU-minutes."]}}